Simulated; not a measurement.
{"formula": "HfTi4Rh", "space_group": "C2/m", "property": "orbital make-up of the electronic states", "method": {"name": "r²SCAN, with Löwdin's projections of the states", "program": "our DFT code", "known_error": "In our tests on 61 crystals, our DFT code and VASP agreed within 0.05 eV on a centre and 1 point on a share nine times in ten, but another choice of orbitals often changes a share by 10 to 60% of itself, and typically moves a centre by 0.1 eV, or by 0.3 for an early metal's d and 0.7 for a metal's p."}, "notes": ["Our DFT code projects the states on free atoms' orbitals, made orthogonal by Löwdin's method, and our own script averages over energy, so counts and shares are approximate.", "A shell's centre is the mean energy of the middle 80% of its filled states, over all its element's atoms, and its marks are the means around their 10% and 90% points. Its count includes its share of the bonds, so a formally empty shell has one too.", "Energies are from the Fermi level, and states are counted down to −12 eV, or −17 for Hf 5d and Ti 3d. A shell may have gaps between its marks, so its centre is a mean and needn't be a level. Weight in a distant band can pull a mark far out, and the centre too.", "Densities of states are of both spins, and are converged to about 5%, except beside narrow peaks and in dips. Those at the Fermi level are averaged over about 0.1 eV, so beside a steep edge they take in its tail.", "The rest of the states lies in shells that aren't named, such as most elements' outer s, or in no orbital, as between the atoms. Most metals' empty p shells aren't projected on, so their neighbours' counts and shares take in part of that weight.", "These states are calculated without spin–orbit coupling, which would split Hf 5d."], "caution": "The crystal's structure or ground state is in some doubt; see the notes after the results.", "values": {"filled_shells": {"Hf 5d": {"electrons_per_atom": 3.2, "centre_eV": -1.95, "lower_mark_eV": -3.9, "upper_mark_eV": -0.5}, "Ti 3d": {"electrons_per_atom": 2.9, "centre_eV": -1.45, "lower_mark_eV": -3.5, "upper_mark_eV": -0.3}, "Rh 4d": {"electrons_per_atom": 8.3, "centre_eV": -3.53, "lower_mark_eV": -4.1, "upper_mark_eV": -2.3}}, "states_at_the_fermi_level_per_eV_per_atom": 0.8, "mean_states_per_eV_per_atom_in_ranges_from_the_fermi_level": {"−1.5 to 0 eV": 1.08, "−0.3 to 0 eV": 0.84, "0 to 0.3 eV": 0.9, "0 to 1.5 eV": 1.31}, "shares_at_the_fermi_level_percent": {"Ti 3d": 70, "Hf 5d": 10, "Rh 4d": 4, "the rest": 16}, "states_at_the_fermi_level_per_eV_per_atom_of_its_element": {"Hf 5d": 0.48, "Ti 3d": 0.84, "Rh 4d": 0.17}}, "structure": {"cell": {"a": 9.713, "b": 4.567, "c": 5.503, "beta": 122.64}, "sites": [["Hf", "2a", 0, 0, 0], ["Ti", "4i", 0.3002, 0, 0.6581], ["Ti", "4i", 0.3436, 0, 0.1827], ["Rh", "2c", 0, 0, 0.5]], "relaxed_in": "r²SCAN", "starting_structure": "a calculated one from the Alexandria database"}, "ground_state": {"method": "r²SCAN", "program": "our DFT code", "energy_above_hull_meV_per_atom": 35, "magnetic_order": "antiferromagnetic", "kind_of_order_is_decided_in_this_method": false}, "notes_on_the_results": {"notes": ["Within 1.5 eV of the Fermi level the density of states, per eV and atom and averaged over about 0.1 eV, is highest (1.75) at +0.65 eV. Within 1.5 eV of the Fermi level it is lowest (0.80) at the Fermi level.", "The remaining notes are on the crystal's structure and ground state.", "The magnetic order is undecided, since the lowest states are too close to rank with confidence. DFT often gives a metal weak moments that the real one lacks, so this one's may not be real."]}, "run_times": {"this_property": ["Our DFT code, r²SCAN single point with density of states (6 atoms, 10×10×10 k-mesh, 19×19×19 k-mesh for the density of states, spin-polarised): 4.4 min on 16 vCPUs (AMD EPYC)."]}}